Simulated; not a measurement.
{"formula": "K2NaBO3", "space_group": "C2", "property": "effective masses", "method": {"name": "r²SCAN without spin–orbit coupling or phonons, as the bare bands' conductivity masses, averaged over each edge's carriers at 300 K", "program": "The DFT code and BoltzTraP2 26.3.1", "known_error": "We have no test on bands as narrow as its holes', whose masses depend strongly on the functional, and whose real carriers often hop as small polarons, while in our tests the electrons' masses of 12 semiconductors were 8% off HSE06's."}, "notes": ["A carrier's mass is the harmonic mean over directions.", "The distance to the next band is the least at one k-point, among the states within 0.1 eV of the edge.", "Values are capped at 50 mₑ. A heavier mass is only rough, and the interpolation's noise can make it far too light.", "Coordinates of k are in the reciprocal axes of the conventional cell.", "The remaining notes are on the crystal's structure and ground state.", "The gap in r²SCAN is typically 20 to 30% too narrow, by our tests."], "caution": "The crystal's structure or ground state is in some doubt; see the notes after the results.", "values": {"electron_mass_mₑ": 0.55, "electron_masses_by_direction_mₑ": {"along b": 0.54, "at 3° from the normal to the bc plane": 0.55, "at 3° from c": 0.57}, "electron_density_of_states_mass_mₑ": 0.55, "effective_density_of_conduction_states_at_300_K_per_cm3": 1e+19, "conduction_bottom_at": "Γ", "distance_to_the_next_conduction_band_eV": 2.39, "hole_mass_mₑ": 22, "hole_masses_by_direction_mₑ": {"along a": 12, "along b": 21, "normal to the ab plane": "over 50"}, "hole_density_of_states_mass_mₑ": 24, "effective_density_of_valence_states_at_300_K_per_cm3": 2.9e+21, "valence_top_at": "zone-boundary point k = (1, 0, 0)", "distance_to_the_next_valence_band_eV": 0.0}, "structure": {"cell": {"a": 9.371, "b": 6.473, "c": 7.243, "beta": 101.33}, "sites": [["K", "2a", 0, 0, 0], ["K", "2b", 0, 0.3367, 0.5], ["K", "4c", 0.1713, 0.81, 0.6399], ["Na", "4c", 0.138, 0.4866, 0.9301], ["B", "4c", 0.1955, 0.737, 0.2384], ["O", "4c", 0.0732, 0.6172, 0.2437], ["O", "4c", 0.2114, 0.9354, 0.3112], ["O", "4c", 0.196, 0.1595, 0.8494]], "relaxed_in": "r²SCAN", "starting_structure": "a calculated one from the Open Quantum Materials Database"}, "ground_state": {"method": "r²SCAN", "program": "dft", "energy_above_hull_meV_per_atom": 16, "magnetic_order": "none"}, "notes_on_the_results": {"notes": ["Holes, whose edge lies at the zone-boundary point k = (1, 0, 0): 11.8 mₑ along a, 21.0 along b and 290 normal to the ab plane, with a harmonic mean of 22.1. Their density-of-states mass, with all bands and valleys, is 24.0 mₑ. At the edge's own wavevector, the next band lies 0.03 eV lower. Among the states within 0.1 eV of the edge, that vertical distance falls to zero.", "The remaining notes are on the crystal's structure and ground state.", "The crystal's relaxation moved far from the starting structure."]}, "run_times": {"this_property": ["r²SCAN single point with band energies, 5 runs (14 atoms, 48 k-points): from 11 s (bands at 129 k-points) to 27 s (bands at 320 k-points) on 16 vCPUs (Intel Xeon), summing to 86 s.", "BoltzTraP2, band interpolation and Boltzmann transport (14 atoms, 3 bands, 385 irreducible k-points): 6 s on 4 vCPUs (Intel Xeon).", "Together these used 23 vCPU-minutes."]}}